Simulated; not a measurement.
{"step": "Ir(Cp)* → Ir* + (Cp)*", "abbreviations": {"Cp": "cyclopentadienyl, C5H5"}, "face": "Ir(100)", "about": "Part of a network of reactions for the thermal atomic layer deposition of Ir on itself. The slab was cut from the crystal at rev-vdW-DF2's lattice (a = 3.859 Å), and is 7.7 Å thick, with its lowest 60% of atoms held. In rev-vdW-DF2 its surface energy is 22% above that of the lowest face that was tried, (111). In rev-vdW-DF2's tests of this slab with Cl, CO and an adatom, a finer k-mesh than the energies' moved an energy of adsorption by up to 0.009 eV (0.5%), a wider cell (where the site was the same) by 0.02 eV (0.9%), and more held layers by 0.06 eV (3.3%), where the percentages are of those energies' mean size. This face is as it was cut. A real clean Ir(100) takes on a denser, nearly hexagonal top layer, which many adsorbates undo, and which wasn't calculated.", "method": "Plane-wave PAW DFT in our DFT code. rev-vdW-DF2 made the structures and vibrations, from starts that learned potentials proposed, and r²SCAN+rVV10, optB88-vdW and RPBE are single points on those structures. optB88-vdW is close kin to rev-vdW-DF2, so their agreement shows little, and RPBE has no dispersion, so it binds large fragments too weakly. A star marks what is adsorbed. Each fragment is alone in its cell on a clean face, where a film that grows is crowded and rough. Energies are electronic, with no zero-point energy unless they say so. The slab is Ir80, with its lowest 48 atoms held, in a cell of 1.19 nm² by 25 Å, with a dipole correction. Its k-mesh is 2×2 shifted for structures and 3×3 shifted for energies, which are extrapolated from a Gaussian smearing of 0.2 eV. Each energy had a search for lower electronic states. rev-vdW-DF2's also tested for a magnet, and the other methods have spin only where it found one. Wavenumbers are with the slab held still, so by the reduced mass the stretch of a bond to one of its atoms is too low, by up to about half where that atom is much the lighter. Reactants and products are each at their lowest found, and apart, from runs that aren't among those timed here. Atoms count as bonded within 1.22 times the sum of their covalent radii plus 0.1 Å, and hollows of different stacking aren't told apart.", "search": "The learned potential PET-MAD began 32 scans, and refined the lowest, which it also tried at 24 other places. Another learned potential climbed from 32 copies of the lowest tops. DFT tried 2 of the lowest paths, and a lower one may exist. Moves between sites and conformers are taken to be faster than the step. One calculator jumped between all these structures, which is the likely cause of any warning on its trajectory's energy.", "known_errors": ["Against 15 barriers of small molecules on Ru, Rh, Ir and NiAl, derived from measurements (three are those of functionals that match molecular beams, one of them RPBE), the mean absolute error was 0.41 eV (46% of the mean size) in rev-vdW-DF2, 0.50 (55%) in r²SCAN+rVV10, 0.35 (39%) in optB88-vdW and 0.16 (18%) in RPBE. On average rev-vdW-DF2 put the 7 from the gas 0.56 eV (77%) too low, the 5 splittings on the surface 0.29 eV (31%) too low and the 3 recombinations 0.28 eV (22%) too high. In rev-vdW-DF2, 29 differences between them of over 0.2 eV (0.87 on average) were 58% off, and 86% had the right sign. So rev-vdW-DF2 missed our pass mark (0.2 eV and 25%, with differences under 50% off and 85% right in sign). RPBE met it. Trends between faces are barely tested. No measured case had a halogen, a precursor or a large ligand, or was on Mo or a silicide.", "In all 26 whole reactions that were checked against tabulated enthalpies (of metal halides, carbonyls and RuO₄), all four methods put the way from the gaseous precursor to the film too far uphill, by a mean 1.6 to 1.9 eV a molecule (47% to 57% of the mean size). Their spread doesn't show this error, and how it's shared among the steps is unknown.", "A random 162 steps were searched again on PET-MAD alone, about three times as hard and from another seed. In rev-vdW-DF2 its top was over 0.1 eV lower (about 14% of a typical barrier) in 24, and that much higher in 11. Only 10 of the lower ones were converged saddles that lead to the products, and those were at most 0.5 eV lower.", "As a test of the program alone, VASP made r²SCAN+rVV10 single points on the same structures for 1099 steps of smaller fragments without spin. Its barriers differed from our DFT code's by a mean 0.004 eV (0.6% of their mean size), and by at most 0.03."], "outcome": "The top is a saddle that was converged on DFT's forces, with a negative curvature along its mode. DFT relaxations from its two sides gave the structures before and after it. Those could stop at 0.05 eV/Å, so either may be a shelf and no true minimum. It's the highest point of a path of several stages, not all of which DFT followed. The Ir–C distance is already 2.54 Å in the minimum before this saddle, which is past what counts as a bond. DFT also followed that first stretch, and its top lies 0.56 eV lower in rev-vdW-DF2.", "top_above_the_reactants_eV": {"rev-vdW-DF2": 1.41, "r²SCAN+rVV10": 1.49, "optB88-vdW": 1.42, "RPBE": 2.08, "range": "0.67 eV, 42% of their mean size (0.08 eV without RPBE)"}, "reaction_energy_eV": {"rev-vdW-DF2": -0.16, "r²SCAN+rVV10": -0.14, "optB88-vdW": -0.13, "RPBE": 0.44, "range": "0.60 eV, 276% of their mean size (0.03 eV without RPBE)", "signs": "differ, but only by RPBE's"}, "rates": {"about": "By transition-state theory, at kT/h over the highest in free energy of the top and the two sides, with no tunnelling, diffusion or count of equivalent paths. Where two fragments meet, a constant is per site, and is to be multiplied by both coverages. The adsorbate's atoms vibrate harmonically on a rigid slab, with imaginary modes and those under 50 cm⁻¹ raised to that, which understates the entropy of what is loosely bound.", "°C": [200, 300, 400], "forward": {"rev-vdW-DF2_zero_point_change_to_the_top_eV": -0.06, "rev-vdW-DF2_prefactor_over_the_top_at_300_°C_per_s": "1.3e+11", "log10_rate_constant_per_s": {"rev-vdW-DF2": [-3.2, -0.8, 1.0], "r²SCAN+rVV10": [-4.2, -1.5, 0.4], "optB88-vdW": [-3.4, -0.9, 0.9], "RPBE": [-10.4, -6.6, -4.0], "range": [7.2, 5.8, 5.0], "range_without_RPBE": [1.0, 0.7, 0.6]}}, "backward": {"rev-vdW-DF2_zero_point_change_to_the_top_eV": 0.0, "rev-vdW-DF2_prefactor_over_the_top_at_300_°C_per_s": "1.0e+12", "log10_rate_constant_per_s": {"rev-vdW-DF2": [-4.6, -1.7, 0.3], "r²SCAN+rVV10": [-5.4, -2.4, -0.2], "optB88-vdW": [-4.4, -1.5, 0.5], "RPBE": [-5.4, -2.3, -0.2], "range": [1.0, 0.9, 0.7], "range_without_RPBE": [1.0, 0.9, 0.7]}}}, "in_rev-vdW-DF2": {"apart": {"Ir(Cp)*": "Ir to 4 Ir", "Ir*": "Ir to 4 Ir", "(Cp)*": "C to 1 Ir (×5)"}, "along_the_path": {"before": {"eV_against_the_top_on_the_structures_mesh": -0.57, "parting_Ir1–C8_Å": 2.54, "bonded": "Ir to 4 Ir; C to 1 Ir (×5)"}, "top": {"eV_against_the_top_on_the_structures_mesh": 0.0, "parting_Ir1–C8_Å": 3.26, "bonded": "Ir to 2 Ir; C to 1 Ir (×5)"}, "after": {"eV_against_the_top_on_the_structures_mesh": -1.5, "parting_Ir1–C8_Å": 4.54, "bonded": "Ir to 4 Ir; C to 1 Ir (×5)"}}, "at_the_top": {"bonds_to_the_slab_Å": {"Ir1–Ir(s)": [2.35, 2.37], "C2–Ir(s)": [2.12], "C4–Ir(s)": [2.32], "C6–Ir(s)": [2.2], "C8–Ir(s)": [2.16], "C10–Ir(s)": [2.18]}, "own_bonds_Å": {"C2–C4": 1.47, "C4–C6": 1.43, "C6–C8": 1.48, "C2–C10": 1.5, "C8–C10": 1.51}, "bader_charge_e": -0.27, "bader_charges_e": {"Ir1": -0.11, "C2": -0.09, "C4": -0.08, "C6": -0.09, "C8": -0.09, "C10": -0.1}, "work_function_eV": {"clean": 5.81, "with_it": 4.75}, "d_band_centre_of_the_bonded_atoms_when_clean_eV": -2.02, "largest_move_of_a_slab_atom_Å": 0.19, "wavenumbers_cm-1": "57i 105 121 156 165 166 327 391 424 585 608 733 748 799 822 832 881 904 914 926 966 1009 1036 1186 1202 1251 1299 1345 2972 2986 3034 3090 3104", "structure_Å": "Ir1 0.00 0.00 1.83; C2 -0.93 4.78 2.06; H3 -1.77 5.16 2.65; C4 0.37 5.46 2.15; H5 0.47 6.49 2.48; C6 1.43 4.50 2.17; H7 2.41 4.68 2.61; C8 0.84 3.14 2.07; H9 1.25 2.37 2.75; C10 -0.66 3.31 2.04; H11 -1.24 2.70 2.75; Ir(s) -1.52 -0.30 0.06; Ir(s) 1.55 -0.28 0.07; Ir(s) -1.36 5.20 0.02; Ir(s) 1.43 5.24 0.11; Ir(s) 1.40 2.48 0.09; Ir(s) -1.32 2.50 0.13"}}, "run_times": ["a search for a fragment's poses with the learned potential PET-MAD (91 atoms): 735 s on 16 vCPUs (Intel Xeon).", "a search for a step's saddles with the learned potential PET-MAD (91 atoms): 2,617 s on 16 vCPUs (Intel Xeon).", "rev-vdW-DF2 search for a saddle and its ends in our DFT code, with the learned potential PET-MAD choosing the steps, 2 runs (91 atoms): 1,088 to 1,873 s each on 16 vCPUs (Intel Xeon).", "rev-vdW-DF2 relaxation of a slab in our DFT code (80 atoms): 58 s on 16 vCPUs (Intel Xeon).", "rev-vdW-DF2 single point on a slab in our DFT code, with a search for lower electronic states, 3 runs (80 to 91 atoms): 29 to 641 s each on 16 vCPUs (AMD EPYC, Intel Xeon).", "r²SCAN+rVV10 single point on a slab in our DFT code, with a search for lower electronic states, 2 runs (80 to 91 atoms): 193 to 287 s each on 16 vCPUs (AMD EPYC).", "optB88-vdW single point on a slab in our DFT code, with a search for lower electronic states, 2 runs (80 to 91 atoms): 49 to 156 s each on 16 vCPUs (AMD EPYC, Intel Xeon).", "RPBE single point on a slab in our DFT code, with a search for lower electronic states, 2 runs (80 to 91 atoms): 56 to 204 s each on 16 vCPUs (AMD EPYC, Intel Xeon).", "searches for saddles and their ends with a learned potential, and not DFT (91 atoms): 7 s on one shared H100.", "rev-vdW-DF2 force constants of an adsorbate by finite differences in our DFT code, 2 runs (91 atoms): 977 to 1,346 s each on 16 vCPUs (AMD EPYC, Intel Xeon)."]}